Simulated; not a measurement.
{"reaction": "BiH2(SH) → BiH + H2S", "what": "Reductive elimination of H–SH from dihydrido(sulfanyl)bismuth, in the gas", "ligands": {"SH": "sulfanyl"}, "about": "Each species is calculated as one uncharged molecule in vacuum, in its lowest form found, whatever its form in a real solid, liquid or vapour. Molecules are chosen to fill series, and some have never been made.", "series": ["Reductive elimination of H–SH from MH2(SH), in the gas", "Reductive elimination of H–X from BiH2X, in the gas"], "method": {"program": "The DFT code, in Gaussian basis sets, with all electrons and scalar relativity (X2C).", "structures": "Shapes, conformers and spins were searched with the learned potential OrbMol-v2. The lowest few of each spin were then relaxed in PBE0-D3(BJ), which also gave the harmonic vibrations. That used x2c-TZVPPall on C and H, and the energies' basis on other atoms.", "energies": "Single points on those structures, each with a search for lower electronic states, in x2c-TZVPPall (quadruple zeta from K on) with added diffuse functions, and with no counterpoise correction. Open shells are unrestricted, and so is a singlet where that lowers it. Each species has the spin that is lowest in ωB97M-V, which is the main method. ωB97M(2) is a double hybrid.", "CCSD(T)": "On restricted Hartree–Fock orbitals, in x2c-TZVPPall, plus MP2's change on going to x2c-QZVPPall with added diffuse functions. Hf to Hg instead have cc-pwCVTZ-PP and cc-pwCVQZ-PP, with core potentials. The valence is correlated, with any shells just under it, and the rest is frozen. It isn't extrapolated to a complete basis.", "thermal_terms": "An ideal gas at 1 bar, of rigid rotors with PBE0-D3(BJ)'s unscaled harmonic vibrations. The entropy of modes under about 100 cm⁻¹ is damped by Grimme's formula. Only one conformer counts, so entropies and free energies of floppy molecules are rough. All the methods share these terms, and the spin–orbit shift.", "charges_and_bond_orders": "Intrinsic charges and spin populations come from the DFT code's own form of intrinsic atomic orbitals, and bond orders are Wiberg–Mayer indices in similar orbitals.", "spin_orbit_coupling": "Its shift is that of self-consistent two-component PBE0, in a triple-zeta basis with spin–orbit core potentials on heavy atoms. A light degenerate radical has its first-order lowering instead, and a free F, Cl or Br atom has its hydride's shift plus that lowering (an atom's from the DFT code's built-in PBE atom)."}, "check_against_measurements": "This reaction counts as unchecked, as the check had too few cases like it. On 16 measured enthalpies of reductive elimination (of H2, CH4, SiH4 or a halogen, mostly from groups 13 and 14), ωB97M-V is off by a mean of 11 kJ/mol (3.7%), and passes the marks that were set beforehand.", "check_of_the_search": "Of 139 random reactions that were searched again, with 2.5 times the effort and other random starts, 0 of 263 species and 2 of 32 saddles came out over 4 kJ/mol lower. The largest fall in a barrier was 41 kJ/mol (13%). The reaction enthalpies moved by a mean of 0.1 kJ/mol (0.04%). That leaves out 1 whose repeat hadn't ended.", "doubts": ["BiH has a degenerate ground state, whose spin–orbit lowering (about 30 kJ/mol to first order) is treated only roughly, and may be missed in part or wholly. Every method shares that error."], "products_less_reactants": {"enthalpy_at_298_K_kJ_per_mol": {"ωB97M-V": 47.3, "PBE0-D3(BJ)": 57.8, "r²SCAN-D4": 51.6, "ωB97M(2)": 49.0, "CCSD(T)": 46.3}, "agreement": "The 5 values agree on its sign. They span 11 kJ/mol, or 24% of ωB97M-V's.", "its_parts_kJ_per_mol": {"ωB97M-V electronic energy": 92.2, "spin–orbit shift": -43.6, "PBE0-D3(BJ) zero-point energy": -5.6, "heating to 298 K": 4.2}, "PBE0-D3(BJ)_entropy_at_298_K_J_per_mol_K": 117, "ωB97M-V_Gibbs_energy_at_1_bar_kJ_per_mol": {"298 K": 13, "500 K": -11, "700 K": -34}, "D3(BJ)_dispersion's_part_of_PBE0's_value_kJ_per_mol": 6.3}, "barrier": {"path": "One step, in the reactant's spin, in which a hydrogen moves from the centre to the ligand, which leaves. No other mechanism was searched, and one may be faster. No saddle in the product's spin was searched, nor the crossing to it, so the real rate may be higher or lower by powers of ten.", "search": "It's the lowest found in 16 tries with the learned potential OrbMol-v2, refined in PBE0-D3(BJ). It was followed downhill to both sides in PBE0-D3(BJ) too.", "check_against_measurements": "This reaction counts as unchecked, as the check had too few cases like it. A check on 9 measured activation energies (of β-hydride elimination from alkyls of B, Al and Ga, and of the decay of SiH4, Si2H6 and GeH4) missed its marks, as only 5 gave a saddle in PBE0. With ωB97M-V added for such saddles, 9 of the same cases give one, and ωB97M-V is off by a mean of 10 kJ/mol (6.3%), and most on Si2H6, whose saddle lies under its products. Its changes between like molecules are 83% off, and too few are clear for a verdict.", "notes": ["The saddle is a singlet, and leads to products of that spin or to their complex. Reaching the triplet product needs a change of spin, and a saddle in that spin may lie lower."], "from_the_separate_reactants_to_the_saddle_without_tunnelling": {"enthalpy_at_298_K_kJ_per_mol": {"ωB97M-V": 125.0, "PBE0-D3(BJ)": 115.2, "r²SCAN-D4": 112.7, "ωB97M(2)": 124.1, "CCSD(T)": 121.2}, "agreement": "The 5 values agree on its sign. They span 12 kJ/mol, or 10% of ωB97M-V's.", "its_parts_kJ_per_mol": {"ωB97M-V electronic energy": 155.8, "spin–orbit shift": -25.0, "PBE0-D3(BJ) zero-point energy": -4.9, "heating to 298 K": -0.9}, "PBE0-D3(BJ)_entropy_at_298_K_J_per_mol_K": -1, "ωB97M-V_Gibbs_energy_at_1_bar_kJ_per_mol": {"298 K": 125, "500 K": 125, "700 K": 125}, "D3(BJ)_dispersion's_part_of_PBE0's_value_kJ_per_mol": -0.2}, "saddle_in_PBE0-D3(BJ)": {"imaginary_wavenumber_cm⁻¹": 769, "breaking": [{"bond": "Bi–H", "length_Å": 1.99, "order": 0.52}, {"bond": "Bi–S", "length_Å": 2.724, "order": 0.84}], "forming": [{"bond": "S–H", "length_Å": 1.609, "order": 0.47}], "moving_hydrogen's_intrinsic_charge_e": 0.07, "centre's_intrinsic_charge_e": 0.09, "atoms_Å": "Bi 0.000 0.000 0.000; H -0.462 -0.941 1.692; H 1.240 0.764 1.035; S -1.569 0.097 2.224; H -2.483 -0.755 1.734"}}, "rates": {"method": "Transition-state theory for this one path, with no tunnelling or recrossing. It's capped where the step or its reverse would outrun the collisions of hard spheres 5 Å across. No saddle in the product's spin was searched, nor the crossing to it, so the real rate may be higher or lower by powers of ten. It's the forward rate alone, in the high-pressure limit, so a small molecule at a reactor's pressure can be far slower, and a surface far faster. The rates aren't checked against measurements, and an error of 10 kJ/mol changes one 8-fold at 300 °C. The methods share their entropies, whose error can be tenfold too, and isn't in the spread.", "200 °C": {"log10_of_the_rate_per_s": {"ωB97M-V": -0.8, "PBE0-D3(BJ)": 0.3, "r²SCAN-D4": 0.5, "ωB97M(2)": -0.7, "CCSD(T)": -0.4}, "spread_across_methods_in_powers_of_ten": 1.4, "in_ωB97M-V": {"set_by": "the saddle", "ΔH_kJ_per_mol": 124, "log10_of_the_prefactor_of_exp(−ΔH/RT)_per_s": 12.9}}, "300 °C": {"log10_of_the_rate_per_s": {"ωB97M-V": 1.7, "PBE0-D3(BJ)": 2.6, "r²SCAN-D4": 2.8, "ωB97M(2)": 1.8, "CCSD(T)": 2.0}, "spread_across_methods_in_powers_of_ten": 1.1, "in_ωB97M-V": {"set_by": "the saddle", "ΔH_kJ_per_mol": 123, "log10_of_the_prefactor_of_exp(−ΔH/RT)_per_s": 12.9}}, "400 °C": {"log10_of_the_rate_per_s": {"ωB97M-V": 3.4, "PBE0-D3(BJ)": 4.2, "r²SCAN-D4": 4.4, "ωB97M(2)": 3.5, "CCSD(T)": 3.7}, "spread_across_methods_in_powers_of_ten": 1.0, "in_ωB97M-V": {"set_by": "the saddle", "ΔH_kJ_per_mol": 123, "log10_of_the_prefactor_of_exp(−ΔH/RT)_per_s": 13.0}}}, "species": [{"species": "BiH2(SH)", "name": "dihydrido(sulfanyl)bismuth", "formula": "H3BiS", "spin": "singlet", "starts_relaxed": {"by the learned potential": 24, "by DFT, until clearly higher": 4}, "in_PBE0-D3(BJ)": {"bonds_to_the_centre": [{"ligand": "H", "count": 2, "distances_Å": {"Bi–H": 1.789}, "bond_order": 0.97, "relaxed_force_constant_N_per_m": 191, "ligand's_intrinsic_charge_e": -0.1}, {"ligand": "SH", "count": 1, "distances_Å": {"Bi–S": 2.521}, "bond_order": 0.95, "relaxed_force_constant_N_per_m": 167, "ligand's_intrinsic_charge_e": -0.27}], "angles_degrees": {"H–Bi–H": [89], "H–Bi–S": [93]}, "centre's_charge_e": {"intrinsic": 0.47, "Bader": 0.95}, "dipole_moment_D": 2.44, "highest_filled_level_eV": -7.11, "orbital_gap_eV": 5.64, "zero_point_energy_kJ_per_mol": 56.2, "entropy_at_298_K_J_per_mol_K": 304, "strongest_harmonic_infrared_bands_[cm⁻¹,km/mol]": [[316, 22], [531, 18], [756, 10], [783, 26], [1824, 420]], "atoms_Å": "Bi 0.000 0.000 0.000; H 0.918 -1.181 0.981; H 1.069 1.303 0.597; S -1.720 0.388 1.802; H -2.737 0.291 0.932"}}, {"species": "BiH", "name": "bismuth monohydride", "formula": "HBi", "spin": "triplet", "⟨S²⟩_in_ωB97M-V": 2.005, "spins_tried": ["singlet", "triplet"], "starts_relaxed": {"by the learned potential": 18, "by DFT, until clearly higher": 2}, "in_PBE0-D3(BJ)": {"bonds_to_the_centre": [{"ligand": "H", "count": 1, "distances_Å": {"Bi–H": 1.792}, "bond_order": 0.99, "relaxed_force_constant_N_per_m": 194, "ligand's_intrinsic_charge_e": -0.09}], "centre's_charge_e": {"intrinsic": 0.09, "Bader": 0.29}, "centre's_intrinsic_spin_population": 2.06, "dipole_moment_D": 0.66, "highest_filled_level_eV": -6.15, "orbital_gap_eV": 3.42, "zero_point_energy_kJ_per_mol": 10.8, "entropy_at_298_K_J_per_mol_K": 214, "strongest_harmonic_infrared_bands_[cm⁻¹,km/mol]": [[1811, 232]], "atoms_Å": "Bi 0.000 0.000 0.000; H -0.210 0.771 1.604"}}, {"species": "H2S", "name": "hydrogen sulfide", "formula": "H2S", "smiles": "S", "spin": "singlet"}], "run_times": ["search over shapes, conformers and spins, with the learned potential OrbMol-v2, 3 runs (2 to 5 atoms): 14 to 27 s each on 4 vCPUs (AMD EPYC).", "PBE0-D3(BJ) relaxations and vibrations, in the DFT code, 3 runs (2 to 5 atoms): 8 to 178 s each on 4 vCPUs (AMD EPYC).", "single points in four functionals, with PBE0's charges and bond orders, in the DFT code, 4 runs (2 to 5 atoms): 10 to 80 s each on 4 vCPUs (AMD EPYC).", "PBE0 single points without and with spin–orbit coupling, in the DFT code, 4 runs (2 to 5 atoms): 3 to 10 s each on 4 vCPUs (AMD EPYC).", "CCSD(T) in a triple-zeta basis, and MP2 in a quadruple-zeta one, in the DFT code, 2 runs (5 atoms): 11 to 18 s each on 8 vCPUs (AMD EPYC).", "CCSD(T) in a triple-zeta basis, and MP2 in a quadruple-zeta one, in the DFT code, 2 runs (2 to 3 atoms): 7 to 8 s each on 4 vCPUs (AMD EPYC).", "search for the saddle point, with the learned potential OrbMol-v2 (5 atoms): 45 s on 4 vCPUs (AMD EPYC).", "PBE0-D3(BJ) saddle search and vibrations, in the DFT code (5 atoms): 267 s on 4 vCPUs (AMD EPYC)."]}